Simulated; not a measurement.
{"what": "Modifying a surface, as before an etch: added O, on bare 4H-SiC(11-20)", "coverage": "32 O atoms in the cell, which is 29.8 per nm², or 16 for each (1×1) cell of the unreconstructed face", "series": "The coverage changes, through 1, 4, 8, 16, 24 and 32 in the cell.", "method": "Plane-wave PAW DFT in our DFT code, with a smooth cutoff centred on 570 eV, a Γ-centred 3×3 mesh, a dipole correction, and Gaussian smearing of 0.02 eV, extrapolated to zero. Slabs and gases were relaxed in r²SCAN+rVV10. RPBE, rev-vdW-DF2 and HSE06 are single points on the r²SCAN+rVV10 structures and lattice, and of those only rev-vdW-DF2 has dispersion. The cell keeps the untreated lattice, so a modified layer can be strained. Energies have no zero-point, thermal or spin–orbit terms, and none is a barrier. Each slab's energy had a search for lower electronic states, spin-polarised ones included (a lighter one in HSE06). Each gas is the lowest of a few shapes, in each functional's own lowest spin, which needn't be the measured ground state.", "starting_surface": "C₅₆Si₅₆, over 107.2 Å². The slab was cut from the bulk crystal, with 7 atomic layers and a bare, relaxed back. The lowest 3 are held. The best arrangements from annealing with the learned potential PET-MAD-S were at most 0.01 eV lower in DFT.", "search": "Basin hopping with short anneals, on the learned potentials PET-MAD-XS and PET-MAD-S (1.6), which have no spin, tried 12,572 structures, with the added atoms on the surface, in its bonds and beneath it. From the lowest, 400 more were tried on another learned potential. In at least one round the lowest there didn't count, as part of its layer had come off or stood too high. The lowest structures at a neighbouring coverage (after a further search) were also tried here, first on a learned potential. The structure shown was missed by this coverage's own search, and taken from another calculation of the same atoms. The surface's own atoms could move, but none was added or lost. A structure didn't count if a molecule had come off, if two like added atoms had bonded, if one lay among the held atoms, or if it stood over 6 Å above the starting top. DFT calculated 10 of them and relaxed 9, with PET-MAD-S choosing the optimiser's steps. DFT ranked them without spin, apart from the few that had a search for lower states, and then tried 6 of the others again with spin. The lowest in this cell needn't be the real surface's form, nor one that it can reach.", "known_errors": "This kind's check against measurements passed for structures, and missed for energies and levels. In r²SCAN+rVV10, 25 bond lengths of adatoms on metals, Si and Ge were off by a mean 1.3% (0.03 Å), and the commonest site was right in all 30 layers, though for I on Ni(100) the lowest structure was a rebuilt one, and not the measured overlayer. It overbound H, O, Cl and I on metals by a mean 12% of the bond to the free atom (0.41 eV in 14 cases, against a mark of 8%), and by 28% in the four with a halogen. On those 14, rev-vdW-DF2 erred by 12% and RPBE by 5%. They take the lowest calculated coverage, which can be below the measured one. In r²SCAN+rVV10, eight changes of a work function, ionisation energy or electron affinity were off by a mean 38% (0.51 eV, against a mark of 25%), and 11 of 12 measured signs were right. The largest error was 87% (2.6 eV), for O on diamond, where the search found a rebuilt layer that the real surface needn't have. No binding energy was checked on a semiconductor. Against nine measured enthalpies of reactions among main-group gases, the bare electronic energies were off by a mean 2% (0.16 eV) in r²SCAN+rVV10, 8% in RPBE, 5% in rev-vdW-DF2 and 2% in HSE06. Against four of tungsten's fluorides, which also lack spin–orbit coupling, r²SCAN+rVV10 overbound by a mean 7% (0.9 eV). Removal energies haven't been checked against measurements, and aren't etch rates. They can jump by several eV between coverages, with how well the hole heals. Of about 1,600 whose remaining atoms another calculation also reached, a fifth were over 10% lower with the rest in its lowest known form. RPBE's removal energies can be far below the others'. In one test each on Si, TiN and HfO₂, relaxing the slabs in RPBE at its own volume raised them by 1, 5 and 19% (up to 0.65 eV), which closed under a fifth of that difference. A second search, twice as hard and from another seed, ended over 0.05 eV a cell above or below the first in 3 of 78 plain overlayers, and in 33 of 76 rebuilt layers. Those 33 differed by a median 3% of the mean reaction energy (0.04 eV), and four by over 10%. On the same structures and one k-point, VASP differed from our DFT code by a mean 0.7% in both 173 reaction energies (0.01 eV) and 100 removal energies (0.03 eV). Lower structures can still have been missed. A rebuilt layer's shift of levels depends on the structure that its search ended in, which all the methods share. In 76 such layers a second search moved it by a mean 22% (0.24 eV) in r²SCAN+rVV10, and by up to 2 eV, with a change of sign. It moved 78 plain overlayers' shifts by a mean 4%, and seven of those by 0.05 to 0.5 eV.", "doubts": ["Some of these results are doubtful; see the notes after them."], "lowest_structure_in_r²SCAN+rVV10": "Back bonds broken in the cell: 38. Added atoms that lie beneath a neighbour: 10. Atoms other than H, N, O, S and halogens that lie over 1.2 Å from the starting places that they best match: 9 C (up to 4.9 Å; 6 lifted by over 1.5 Å, and at most 4.8) and 8 Si (up to 5.2 Å; 6 lifted by over 1.5 Å, and at most 4.5). With so many moved, another matching of the atoms could give far fewer broken and new bonds. New bonds among the surface's own atoms: 10 C–C.", "reaction_energies_eV (negative is downhill)": [{"reaction": "1/2 O₂(g) → O(surface)", "mean_from_the_starting_surface": {"r²SCAN+rVV10": -3.5, "RPBE": -3.05, "rev-vdW-DF2": -3.38, "HSE06": -3.37}, "methods_on_its_sign": "they agree", "mean_from_24_to_32_in_the_cell": {"r²SCAN+rVV10": -3.09, "RPBE": -3.03, "rev-vdW-DF2": -3.01, "HSE06": -3.05}}, {"reaction": "O(g) → O(surface)", "mean_from_the_starting_surface": {"r²SCAN+rVV10": -6.34, "RPBE": -5.94, "rev-vdW-DF2": -6.46, "HSE06": -6.08}, "methods_on_its_sign": "they agree"}, {"reaction": "H₂O(g) → O(surface) + H₂(g)", "mean_from_the_starting_surface": {"r²SCAN+rVV10": -1.02, "RPBE": -0.69, "rev-vdW-DF2": -0.96, "HSE06": -0.75}, "methods_on_its_sign": "they agree"}], "taking_off_an_atom": {"about": "The energy to take one atom of the surface into the gas, alone or with ligands from within 5 Å. PET-MAD-S ranked up to 12 unlike atoms that have enough within that reach, mostly with only their own and the nearest others, and DFT relaxed what the easiest of those left behind. That had no further search, so each value is an upper bound on its reaction's energy in this cell. A lone atom was taken from a modified site. Bonds and moves are net changes, since a like atom can drop into the hole. Only these products were tried.", "from_this_surface": [{"leaves_as": "Si(g)", "its_unpaired_electrons_in_r²SCAN+rVV10": 2, "energy_eV": {"r²SCAN+rVV10": 12.15, "RPBE": 11.08, "rev-vdW-DF2": 11.54, "HSE06": 12.2}, "methods_on_the_sign": "they agree", "bonds_cut": {"C–Si": 1, "Si–O": 3}, "net_bonds_gained_by_the_rest": {"Si–O": 1, "C–O": 1, "C–Si": -1}, "atoms_tried": 6, "largest_move_of_the_rest_Å": 2.5}, {"leaves_as": "SiO(g)", "its_unpaired_electrons_in_r²SCAN+rVV10": 0, "energy_eV": {"r²SCAN+rVV10": 6.17, "RPBE": 4.67, "rev-vdW-DF2": 5.43, "HSE06": 5.93}, "methods_on_the_sign": "they agree", "bonds_cut": {"Si–O": 3, "C–O": 1}, "net_bonds_gained_by_the_rest": {"C–O": 1, "Si–O": 1}, "its_ligands": "It had 1 of its 1 ligand already.", "atoms_tried": 6, "largest_move_of_the_rest_Å": 1.56}, {"leaves_as": "CO₂(g)", "its_unpaired_electrons_in_r²SCAN+rVV10": 0, "energy_eV": {"r²SCAN+rVV10": 0.03, "RPBE": -0.89, "rev-vdW-DF2": -0.16, "HSE06": -0.24}, "methods_on_the_sign": "too near zero to tell", "bonds_cut": {"C–O": 1, "Si–O": 1}, "net_bonds_gained_by_the_rest": {"Si–O": 1}, "its_ligands": "It had 2 of its 2 ligands already.", "atoms_tried": 6, "largest_move_of_the_rest_Å": 2.07, "doubts": ["Some of these results are doubtful; see the notes after them."], "notes_on_the_results": {"doubts": ["It has little or no gap in r²SCAN+rVV10, and the mesh was chosen for a slab with one."]}}], "from_the_starting_surface": [{"leaves_as": "Si(g)", "its_unpaired_electrons_in_r²SCAN+rVV10": 2, "energy_eV": {"r²SCAN+rVV10": 7.31, "RPBE": 6.17, "rev-vdW-DF2": 6.78, "HSE06": 7.17}, "methods_on_the_sign": "they agree", "bonds_cut": {"C–Si": 3}, "net_bonds_gained_by_the_rest": {"C–C": 2, "C–Si": -2}, "atoms_tried": 3, "largest_move_of_the_rest_Å": 2.42, "with_the_rest_in_its_lowest_known_form": {"about": "Another calculation reached a lower structure of the remaining atoms, by taking SiS off the surface with added S (1 in the cell). Getting there from this one may take several hops, which weren't calculated.", "energy_eV": {"r²SCAN+rVV10": 7.08, "RPBE": 5.91, "rev-vdW-DF2": 6.54, "HSE06": 6.98}}}]}, "the_modified_layer": {"about": "All in r²SCAN+rVV10, as means over each group. For the surface's own atoms, two numbers are the values before and after the modification. Bonds are judged by distance. A back bond joins two of the starting surface's atoms, other than H and terminal groups, and counts as broken once it's 25% longer or another atom has gone into it. ICOHP (more negative for a stronger covalent bond, and not a bond energy) and the bond order ICOBI come from our DFT code's own, still provisional projection, and compare only between bonds of the same elements. Bader's charges are left out where their basins are in doubt. Löwdin's depend on the projection, and show only trends.", "added_atoms": [{"atoms": "11 O, bonded to 2 Si", "height_over_those_Å": 0.4, "Bader_charge_e": -1.68, "Löwdin_charge_e": -0.8, "O–Si": {"length_Å": 1.634, "range_Å": [1.59, 1.67], "ICOHP_eV": -8.86, "ICOBI": 0.76}}, {"atoms": "8 O, bonded to 1 C and 1 Si", "height_over_those_Å": 0.55, "Bader_charge_e": -1.4, "Löwdin_charge_e": -0.51, "O–Si": {"length_Å": 1.656, "range_Å": [1.62, 1.7], "ICOHP_eV": -8.33, "ICOBI": 0.69}, "O–C": {"length_Å": 1.337, "range_Å": [1.28, 1.36], "ICOHP_eV": -14.95, "ICOBI": 1.07}}, {"atoms": "7 O, bonded to 2 Si, with at least one of those over 0.6 Å above it", "height_over_those_Å": 0.01, "Bader_charge_e": -1.68, "Löwdin_charge_e": -0.81, "O–Si": {"length_Å": 1.63, "range_Å": [1.6, 1.66], "ICOHP_eV": -8.95, "ICOBI": 0.77}}, {"atoms": "3 O, bonded to 1 C", "height_over_those_Å": 0.39, "Bader_charge_e": -1.18, "Löwdin_charge_e": -0.34, "O–C": {"length_Å": 1.189, "ICOHP_eV": -22.61, "ICOBI": 1.81}}, {"atoms": "3 O, bonded to 1 C and 1 Si, with at least one of those over 0.6 Å above it", "height_over_those_Å": -0.48, "Bader_charge_e": -1.36, "Löwdin_charge_e": -0.49, "O–Si": {"length_Å": 1.771, "range_Å": [1.64, 1.98], "ICOHP_eV": -6.77, "ICOBI": 0.57}, "O–C": {"length_Å": 1.322, "range_Å": [1.24, 1.37], "ICOHP_eV": -15.93, "ICOBI": 1.18}}], "lowest_and_highest_added_atom_over_the_starting_top_Å": [-1.83, 5.45], "mean_distance_to_the_nearest_like_added_atom_Å": {"O": 2.44}, "the_surface's_atoms": [{"atoms": "4 lifted C, bonded to 2 O of the added atoms", "rise_Å": 3.7, "Bader_charge_e": [-2.76, 1.47], "change_of_Löwdin_charge_e": 1.51, "back_bonds_an_atom": {"before": 3.0, "kept": 0.0, "broken": 3.0, "new": {"C": 1.0}}}, {"atoms": "2 lifted C, bonded to 3 O of the added atoms", "rise_Å": 4.32, "Bader_charge_e": [-2.78, 2.35], "change_of_Löwdin_charge_e": 1.85, "back_bonds_an_atom": {"before": 3.0, "kept": 0.0, "broken": 3.0}}, {"atoms": "6 Si, bonded to 1 O of the added atoms", "rise_Å": 0.06, "Bader_charge_e": [2.89, 2.93], "change_of_Löwdin_charge_e": 0.17, "back_bonds_an_atom": {"before": 4.0, "kept": 3.0, "broken": 1.0}, "kept_back_bonds": {"to": "C", "length_Å": [1.888, 1.938], "ICOHP_eV": [-7.08, -6.79], "ICOBI": [0.807, 0.807]}}, {"atoms": "2 Si, bonded to 2 O of the added atoms", "rise_Å": -0.24, "Bader_charge_e": [2.88, 3.14], "change_of_Löwdin_charge_e": 0.38, "back_bonds_an_atom": {"before": 4.0, "kept": 2.0, "broken": 2.0}, "kept_back_bonds": {"to": "C", "length_Å": [1.9, 1.853], "ICOHP_eV": [-6.83, -7.36], "ICOBI": [0.78, 0.78]}}, {"atoms": "2 Si, bonded to 3 O of the added atoms", "rise_Å": 0.18, "Bader_charge_e": [2.76, 3.23], "change_of_Löwdin_charge_e": 0.46, "back_bonds_an_atom": {"before": 3.0, "kept": 1.0, "broken": 2.0}, "kept_back_bonds": {"to": "C", "length_Å": [1.852, 1.911], "ICOHP_eV": [-7.22, -7.06], "ICOBI": [0.861, 0.789]}}, {"atoms": "2 lifted Si, bonded to 3 O of the added atoms", "rise_Å": 2.36, "Bader_charge_e": [2.92, 3.28], "change_of_Löwdin_charge_e": 0.61, "back_bonds_an_atom": {"before": 4.0, "kept": 1.0, "broken": 3.0}, "kept_back_bonds": {"to": "C", "length_Å": [1.841, 1.82], "ICOHP_eV": [-7.69, -8.03], "ICOBI": [0.856, 0.797]}}, {"atoms": "2 Si, bonded to 4 O of the added atoms", "rise_Å": 1.37, "Bader_charge_e": [2.76, 3.36], "change_of_Löwdin_charge_e": 0.65, "back_bonds_an_atom": {"before": 3.0, "kept": 0.0, "broken": 3.0}}, {"atoms": "3 lifted Si, bonded to 4 O of the added atoms", "rise_Å": 3.21, "Bader_charge_e": [2.74, 3.35], "change_of_Löwdin_charge_e": 0.73, "back_bonds_an_atom": {"before": 3.0, "kept": 0.0, "broken": 3.0}}, {"atoms": "1 lifted Si, bonded to 5 O of the added atoms", "rise_Å": 3.74, "Bader_charge_e": [2.74, 3.32], "change_of_Löwdin_charge_e": 0.68, "back_bonds_an_atom": {"before": 3.0, "kept": 0.0, "broken": 3.0}}], "broken_back_bonds_in_the_cell": 38, "the_cell's_net_and_summed_absolute_moments_μB": {"after": [2.1, 2.1]}}, "levels_eV": {"about": "The edges are the highest filled and lowest empty levels on the mesh, from the vacuum over the top face. The whole slab's are often states of its untreated back, so the upper half's take only levels with a third or more of their weight above about the starting slab's middle, and can jump by 1 eV or more as a level crosses that share. They are a thin slab's, which may be surface states, and aren't the bulk's ionisation energy or electron affinity.", "edges": {"r²SCAN+rVV10": {"before": {"whole_slab": [-5.64, -4.63], "upper_half": [-5.64, -4.63]}, "after": "little or no gap, with the Fermi level at -5.88"}, "HSE06": {"before": {"whole_slab": [-5.95, -4.39], "upper_half": [-5.95, -4.39]}, "after": "little or no gap, with the Fermi level at -6.35"}}, "rise_of_the_vacuum_level_over_the_held_atoms'_potential": {"r²SCAN+rVV10": 1.44, "RPBE": 1.33, "rev-vdW-DF2": 1.32, "HSE06": 2.12}}, "other_structures": {"others_that_r²SCAN+rVV10_relaxed_to_within_0.01_to_0.2_eV_a_cell": 0, "some_with_other_sites_or_bonds (which needn't be the next lowest)": [{"r²SCAN+rVV10_energy_above_this_one_eV_a_cell": 5.0, "added_atoms": "8 O bonded to 1 C and 1 Si; 8 O bonded to 2 Si; 5 O bonded to 1 C; 5 O bonded to 1 C and 1 Si, with at least one of those over 0.6 Å above it; 4 O bonded to 2 Si, with at least one of those over 0.6 Å above it; 1 O bonded to 2 C; 1 O bonded to 2 C, with at least one of those over 0.6 Å above it. Broken bonds of the surface's own: 29. New ones: 3."}, {"r²SCAN+rVV10_energy_above_this_one_eV_a_cell": 5.45, "added_atoms": "8 O bonded to 2 Si; 7 O bonded to 1 C and 1 Si, with at least one of those over 0.6 Å above it; 6 O bonded to 1 C; 5 O bonded to 1 C and 1 Si; 4 O bonded to 2 Si, with at least one of those over 0.6 Å above it; 2 O bonded to 2 C. Broken bonds of the surface's own: 29. New ones: 3."}, {"r²SCAN+rVV10_energy_above_this_one_eV_a_cell": 6.58, "added_atoms": "7 O bonded to 1 C; 7 O bonded to 2 Si; 7 O bonded to 2 Si, with at least one of those over 0.6 Å above it; 5 O bonded to 1 C and 1 Si; 5 O bonded to 1 C and 1 Si, with at least one of those over 0.6 Å above it; 1 O bonded to 2 C. Broken bonds of the surface's own: 29. New ones: 3."}]}, "structure": {"about": "Relaxed in r²SCAN+rVV10, in Cartesian Å, and without its 48 deepest atoms.", "cell": [[10.652, 0.0, 0.0], [0.0, 10.068, 0.0], [0.0, 0.0, 29.0]], "added": ["O 10.51 9.08 16.74", "O 10.58 2.59 16.61", "O 1.95 9.79 16.41", "O 8.65 1.55 16.04", "O 4.39 8.71 15.95", "O 4.02 1.26 15.88", "O 6.27 0.74 15.67", "O 0.94 8.39 14.90", "O 4.20 6.75 14.87", "O 6.11 7.90 14.80", "O 8.01 9.69 14.17", "O 2.96 9.74 13.99", "O 6.82 2.31 13.91", "O 10.65 3.41 13.88", "O 4.76 3.34 13.77", "O 9.09 1.85 13.61", "O 7.74 7.42 12.86", "O 2.28 7.49 12.80", "O 5.92 9.55 12.71", "O 0.70 9.73 12.64", "O 6.51 5.07 12.63", "O 1.20 5.13 12.54", "O 9.16 5.10 12.50", "O 3.85 5.24 12.38", "O 10.62 3.16 11.21", "O 5.27 3.20 11.19", "O 8.99 0.09 11.15", "O 3.65 0.06 11.14", "O 10.53 8.08 10.90", "O 5.18 8.03 10.88", "O 10.15 5.80 9.48", "O 4.81 5.79 9.46"], "others": ["C 0.83 9.09 16.07", "C 9.77 2.24 15.82", "Si 3.34 9.89 15.56", "C 5.23 1.51 15.29", "C 4.84 7.71 15.16", "Si 7.66 1.11 14.75", "C 5.52 2.40 14.33", "C 9.85 2.51 14.31", "Si 6.95 8.62 13.60", "Si 1.72 8.81 13.52", "Si 5.12 4.25 12.46", "Si 10.53 4.26 12.40", "Si 7.78 5.95 12.15", "Si 2.47 6.04 12.09", "Si 5.22 9.64 11.25", "Si 10.57 9.69 11.22", "C 7.69 6.24 10.35", "C 2.36 6.29 10.30", "C 6.22 0.56 9.94", "Si 6.13 2.60 9.93", "C 0.90 0.58 9.90", "Si 0.82 2.60 9.90", "Si 7.96 9.80 9.88", "Si 2.64 9.80 9.86", "C 8.01 7.71 9.67", "C 2.67 7.73 9.62", "C 7.70 3.64 9.61", "C 2.38 3.66 9.60", "Si 9.84 7.41 9.57", "Si 4.50 7.40 9.55", "C 7.56 5.18 9.46", "C 2.23 5.20 9.44", "C 8.81 0.59 8.34", "C 3.49 0.60 8.34", "Si 8.78 2.60 8.31", "Si 3.46 2.60 8.30", "C 5.27 3.14 8.29", "C 10.59 3.14 8.29", "Si 5.32 0.01 8.26", "Si 10.64 0.02 8.25", "Si 0.02 5.02 8.13", "Si 5.35 5.01 8.13", "C 0.02 8.20 8.12", "C 5.35 8.19 8.12", "Si 7.10 7.48 8.08", "C 7.12 5.59 8.07", "C 1.79 5.60 8.06", "Si 1.76 7.49 8.05", "C 6.19 0.63 6.69", "Si 7.98 0.02 6.69", "C 0.86 0.63 6.69", "Si 2.66 0.02 6.69", "Si 6.18 2.51 6.68", "Si 0.85 2.51 6.68", "C 7.98 3.11 6.66", "C 2.65 3.11 6.66", "C 9.77 5.65 6.63", "C 4.44 5.65 6.62", "C 8.00 8.20 6.62", "Si 9.76 7.56 6.61", "Si 4.44 7.56 6.61", "C 2.68 8.20 6.60", "Si 8.02 4.98 6.60", "Si 2.69 4.98 6.59"]}, "second_search": {"method": "A random sample of series was searched again, twice as hard and from another seed, with the same DFT.", "lowest_structure_in_r²SCAN+rVV10": "Back bonds broken in the cell: 38. Added atoms that lie beneath a neighbour: 10. Atoms other than H, N, O, S and halogens that lie over 1.2 Å from the starting places that they best match: 9 C (up to 4.9 Å; 6 lifted by over 1.5 Å, and at most 4.8) and 8 Si (up to 5.2 Å; 6 lifted by over 1.5 Å, and at most 4.5). With so many moved, another matching of the atoms could give far fewer broken and new bonds. New bonds among the surface's own atoms: 10 C–C.", "mean_energy_of 1/2 O₂(g) → O(surface), eV": {"r²SCAN+rVV10": -3.5, "RPBE": -3.05, "rev-vdW-DF2": -3.38}, "rise_of_the_vacuum_level_eV": {"r²SCAN+rVV10": 1.45, "RPBE": 1.33, "rev-vdW-DF2": 1.33}}, "notes_on_the_results": {"doubts": ["It has little or no gap in r²SCAN+rVV10, and the mesh was chosen for a slab with one."]}, "run_times": ["r²SCAN+rVV10 relaxation of the starting surface in our DFT code, with other functionals' single points (112 atoms): 855 s on 16 vCPUs (Intel Xeon).", "r²SCAN+rVV10 relaxations of a gas in our DFT code, with other functionals' single points, 7 runs (1 to 3 atoms): 29 to 800 s each on 8 vCPUs (AMD EPYC).", "relaxations with the treatment undone, on the learned potential PET-MAD-S (1.6): 39 s on 16 vCPUs (AMD EPYC 9755).", "r²SCAN+rVV10 relaxations of the surfaces that products leave behind, in our DFT code, with other functionals' single points, 2 runs (111 to 141 atoms): 4,092 to 18,563 s each on 16 vCPUs (AMD EPYC 9755, Intel Xeon).", "HSE06 single points in our DFT code, from r²SCAN+rVV10's states, 2 runs (112 to 141 atoms): 55 to 220 s each on one H100.", "basin hopping on the learned potentials PET-MAD-XS and PET-MAD-S (1.6), 4 runs (144 atoms): 3,691 to 10,731 s each on 16 vCPUs (AMD EPYC).", "random changes to structures, with no calculation, 3 runs: 9 to 10 s each on 4 vCPUs (AMD EPYC).", "relaxations with a learned potential, and not DFT, 4 runs (144 atoms): 2 to 54 s each on one shared H100.", "r²SCAN+rVV10 relaxations of a coverage's candidates in our DFT code, with other functionals' single points, 3 runs (144 atoms): 4,188 to 10,767 s each on 16 vCPUs (AMD EPYC, AMD EPYC 9755, Intel Xeon).", "r²SCAN+rVV10 relaxations of a coverage's candidates in our DFT code, with other functionals' single points (144 atoms): 4,383 s on 32 vCPUs (AMD EPYC).", "basin hopping on the learned potentials PET-MAD-XS and PET-MAD-S (1.6) (144 atoms): 9,510 s on 32 vCPUs (AMD EPYC)."]}